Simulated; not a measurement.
{"formula": "Hf2CSb", "space_group": "R-3m", "property": "orbital make-up of the electronic states", "method": {"name": "r²SCAN, with Löwdin's projections of the states", "program": "our DFT code", "known_error": "In our tests on 61 crystals, our DFT code and VASP agreed within 0.05 eV on a centre and 1 point on a share nine times in ten, but another choice of orbitals often changes a share by 10 to 60% of itself, and typically moves a centre by 0.1 eV, or by 0.3 for an early metal's d and 0.7 for a metal's p."}, "notes": ["Our DFT code projects the states on free atoms' orbitals, made orthogonal by Löwdin's method, and our own script averages over energy, so counts and shares are approximate.", "A shell's centre is the mean energy of the middle 80% of its filled states, over all its element's atoms, and its marks are the means around their 10% and 90% points. Its count includes its share of the bonds, so a formally empty shell has one too.", "Energies are from the Fermi level, and states are counted down to −17 eV. A shell may have gaps between its marks, so its centre is a mean and needn't be a level. Weight in a distant band can pull a mark far out, and the centre too.", "Densities of states are of both spins, and are converged to about 5%, except beside narrow peaks and in dips. Those at the Fermi level are averaged over about 0.1 eV, so beside a steep edge they take in its tail.", "The rest of the states lies in shells that aren't named, such as most elements' outer s, or in no orbital, as between the atoms. Most metals' empty p shells aren't projected on, so their neighbours' counts and shares take in part of that weight.", "These states are calculated without spin–orbit coupling, which would split Hf 5d and Sb 5p."], "values": {"filled_shells": {"Hf 5d": {"electrons_per_atom": 3.0, "centre_eV": null, "lower_mark_eV": null, "upper_mark_eV": -0.5}, "C 2p": {"electrons_per_atom": 3.4, "centre_eV": -3.87, "lower_mark_eV": -5.6, "upper_mark_eV": -2.7}, "Sb 5s": {"electrons_per_atom": 1.6, "centre_eV": -10.01, "lower_mark_eV": -11.8, "upper_mark_eV": -5.9}, "Sb 5p": {"electrons_per_atom": 3.6, "centre_eV": -3.5, "lower_mark_eV": -6.5, "upper_mark_eV": -0.7}}, "states_at_the_fermi_level_per_eV_per_atom": 0.45, "mean_states_per_eV_per_atom_in_ranges_from_the_fermi_level": {"−1.5 to 0 eV": 0.35, "−0.3 to 0 eV": 0.5, "0 to 0.3 eV": 0.43, "0 to 1.5 eV": 0.51}, "shares_at_the_fermi_level_percent": {"Hf 5d": 56, "Sb 5p": 33, "C 2p": 5, "Sb 5s": 1, "the rest": 4}, "states_at_the_fermi_level_per_eV_per_atom_of_its_element": {"Hf 5d": 0.51, "C 2p": 0.091, "Sb 5s": 0.021, "Sb 5p": 0.61}}, "structure": {"cell": {"a": 3.436, "c": 20.648}, "sites": [["Hf", "6c", 0, 0, 0.2768], ["C", "3a", 0, 0, 0], ["Sb", "3b", 0, 0, 0.5]], "relaxed_in": "r²SCAN", "starting_structure": "a calculated one from the Alexandria database"}, "ground_state": {"method": "r²SCAN", "program": "our DFT code", "energy_above_hull_meV_per_atom": 99, "magnetic_order": "none"}, "notes_on_the_results": {"notes": ["Part of Hf 5d lies far down, among the s bands, which pull its lower mark down to −9.2 eV, and can pull its centre too, which comes out at −3.44 eV, so neither is given as a value.", "Within 1.5 eV of the Fermi level the density of states, per eV and atom and averaged over about 0.1 eV, is highest (0.76) at +0.65 eV. It stays above half of that from −0.58 to +1.23 eV. Within 1.5 eV of the Fermi level it is lowest (0.20) at −1.15 eV.", "The remaining notes are on the crystal's structure and ground state.", "Another structure of this formula, one from Alexandria in space group P6_3/mmc, lies 74 meV per atom below the crystal."]}, "run_times": {"this_property": ["Our DFT code, r²SCAN single point with density of states (4 atoms, 12×12×12 k-mesh, 22×22×22 k-mesh for the density of states): 31 s on 16 vCPUs (Intel Xeon)."]}}